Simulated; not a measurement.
{"formula": "Mg3MnBr8", "space_group": "R-3m", "property": "relaxed structure and formation energy", "method": {"name": "r²SCAN+U+rVV10 (U = 1.7 eV on Mn)", "program": "dft", "known_error": "On oxides and halides with a U in our tests, it missed measured formation enthalpies by 0.03 eV per atom and volumes by 2% on average. Its competing phases and elements may have used any of our builds. Put on one zero, their energies agreed within 0.13 meV per atom in nine of ten, but about one magnetic run in fifty ended in another state."}, "notes": ["A learned potential took the relaxation's first steps, and DFT finished it. No distortion of lower symmetry was looked for, except any that an order of spins or orbitals brings, so the crystal may be unstable against one.", "The hull is built from a list of measured and predicted phases of these elements, in the same method. Most of those were relaxed by a learned potential and then loosely by DFT, which in a few left the potential's cell as it was.", "The energies of the metals with a U, and of O₂, F₂ and Cl₂, each have a shift that is fitted to measured formation enthalpies.", "A label such as Br1 counts that element's sites, in the structure's order.", "The formation energy is relative to hcp Mg, Mn's fitted energy and solid Br₂.", "Its gap is called direct or indirect in the zone of the magnetic cell, which is twice as large as the crystal's primitive cell and folds its bands.", "In our tests on five chlorides and bromides, the gap in r²SCAN with a U was up to 1.5 eV too narrow.", "r²SCAN+U+rVV10 can choose the wrong magnetic order, or give one to a crystal that really has none."], "values": {"formation_energy_eV_per_atom": -1.597, "energy_above_hull_meV_per_atom": 1, "band_gap_eV": 4.11, "gap_is_direct": true, "least_direct_gap_eV": 4.11, "density_g_per_cm3": 3.98, "volume_Å3_per_atom": 26.66, "magnetic_order": "antiferromagnetic", "kind_of_order_is_decided_in_this_method": true, "net_moment_μB_per_formula_unit": 0.0, "dimensions_of_bonding": 2, "is_polar": false, "nearest_neighbours_Å": {"Mg–Br": 2.67, "Mn–Br": 2.69}, "neighbours": {"Mg": "6 Br at 2.67 Å [MgBr₆ octahedron]", "Mn": "6 Br at 2.69 Å [MnBr₆ octahedron]", "Br1": "3 Mg at 2.67 Å", "Br2": "2 Mg at 2.67 Å and 1 Mn at 2.69 Å"}, "shortest_distances_of_other_pairs_Å": {"Mg–Mg": 3.84, "Mg–Mn": 3.84}, "lowest_mixture_of_other_formulas": [{"formula": "MgBr2", "space_group": "P-3m1", "share_of_atoms": 0.75, "formation_energy_eV_per_atom": -1.71, "structure_is_from": "the Materials Project"}, {"formula": "MnBr2", "space_group": "P-3m1", "share_of_atoms": 0.25, "formation_energy_eV_per_atom": -1.259, "structure_is_from": "the Materials Project"}], "energy_above_that_mixture_meV_per_atom": 1}, "structure": {"cell": {"a": 7.673, "c": 18.827}, "sites": [["Mg", "9d", 0.5, 0, 0.5], ["Mn", "3b", 0, 0, 0.5], ["Br", "6c", 0, 0, 0.2462], ["Br", "18h", 0.1655, 0.8345, 0.0867]], "relaxed_in": "r²SCAN+U+rVV10 (U = 1.7 eV on Mn)", "before_relaxation": {"source": "a calculated one from the Alexandria database", "space_group": "C2/m", "cell": {"a": 13.45, "b": 7.761, "c": 8.487, "beta": 122.44}, "sites": [["Mg", "2a", 0, 0, 0], ["Mg", "4e", 0.25, 0.25, 0], ["Mn", "2b", 0, 0.5, 0], ["Br", "4i", 0.2379, 0, 0.2104], ["Br", "4i", 0.2618, 0, 0.7892], ["Br", "8j", 0.0121, 0.2497, 0.7892]]}}, "notes_on_the_results": {"notes": ["The crystal's relaxation began in space group C2/m with 12 atoms in the primitive cell, and ended within 0.03 Å of the higher symmetry of space group R-3m.", "Through its 6 Br, Mg shares edges with 4 Mg and 2 Mn. Through its 6 Br, Mn shares edges with 6 Mg.", "The strongest bonds, judged by their lengths, form layers, and the shortest contact between those is Br–Br at 3.94 Å.", "No other structure of this formula was found to lie lower.", "The spins lie 7.7 Å or more apart and hardly couple, so they would be paramagnetic at all but the lowest temperatures.", "Occupations of the d shells' natural orbitals, out of 1 for each spin, with U = 1.7 eV on Mn: Mn, majority 1.00 × 5 and minority 0.10 × 2, 0.02 × 3."]}, "run_times": {"relaxation_and_ground_state": ["The learned potential PET-OMat, first guess at the structure, which DFT may not use (12 atoms): 7 s on 4 vCPUs (Intel Xeon).", "r²SCAN+U+rVV10 single point, 4 runs (12 atoms, spin-polarised): from 10 s (24 k-points, light settings) to 18 s (3×3×3 k-mesh) on 4 vCPUs (Intel Xeon), summing to 56 s.", "r²SCAN+U+rVV10 single point, 9 runs (spin-polarised, light settings): from 4 s (24 atoms, 12 k-points) to 19 s (12 atoms, 48 k-points) on 16 vCPUs, summing to 85 s.", "r²SCAN+U+rVV10 relaxation, 6 runs (spin-polarised): from 7 s (12 atoms, 3×3×3 k-mesh, 2 steps) to 31 s (24 atoms, 64 k-points, 2 steps) on 16 vCPUs, summing to 77 s.", "r²SCAN+U+rVV10 single point with band energies, 2 runs (24 atoms, 64 k-points, spin-polarised): 42 s (bands at 20 k-points) and 51 s (bands at 53 k-points) on 16 vCPUs (Intel Xeon).", "Together these used 72 vCPU-minutes."]}}